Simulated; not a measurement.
{"material": "amorphous Hf₀.₆Si₀.₄O₁.₇₁N₀.₁₉ on 4H-SiC", "family": "amorphous insulators on GaN and silicon carbide", "design": {"channel": "4H-SiC", "host": "Hf", "guest": "Si", "share": 0.4, "nitrogen": 0.1}, "what": "one periodic stack of amorphous Hf₀.₆Si₀.₄O₁.₇₁N₀.₁₉ and 4H-SiC(0001), with two interfaces", "formula": "Hf21C120H24N8O70Si134", "method": "Quenched from the melt with the learned potential PET-MAD, and partly relaxed in r²SCAN with the channel's inner planes held. The barriers use this stack's line-up, HSE06 edges for the channel, and dielectric-dependent PBE0 edges for the vibrating glass. The channel is two mirrored halves, whose backs are capped with hydrogen and face each other across a gap.", "check_against_measurements": {"summary": "Barriers for holes were compared with 18 photoemission values from three groups, mostly of simple oxides on GaN. A change of insulator within one group's values was 0.63 eV off, against 1.03 eV for predicting no change, but among the metal oxides alone it was hardly better than predicting no change. Barriers for electrons failed the same check (1.6 eV off, no better than no change), and oxynitrides, the interface's own dipole and the other properties are unchecked.", "properties": {"barrier for holes": {"bar": "missed, with an error in a change of 0.63 eV, where 0.5 was allowed and predicting no change gives 1.03", "least_change_taken_as_resolved": "0.65 eV"}}, "failed": {"barrier for electrons": "an error in a change of 1.63 eV, against a bar of 0.50 and 1.60 for predicting no change"}}, "known_limit": "Against 12 measured cases on GaN and SiC, ten of this method's conduction edges were within about 0.8 eV, as often high as low. MgO's was about 3 eV too low, and that of an oxide of Al and Ti 1.5 eV too high. So a change in the barrier for electrons between insulators was no better than predicting none.", "caveats": ["By our own rule, a cell is partly crystallised if its cations' strongest Bragg peak is over half a perfect crystal's. Glassy ones have 0.15 to 0.4 of it, and some lie between.", "The hybrid's gaps of these glasses can miss those of real films by about 2 eV either way. Silica's is 9.9 eV against a measured 8.9 (Afanas'ev and Stesmans, 2000), and MgO's barriers on GaN are 2.3 eV for holes and 0.1 for electrons, against a measured 1.2 and 2.8 (Supardan and colleagues, 2019)."], "against_photoemission": "This very pair wasn't compared. In the check's HfO₂ on 4H-SiC, the insulator's conduction edge over the channel's valence edge is 0.23 eV above one group's measured value, and the barrier for holes is 0.57 eV above one group's measured value. Nitrogen moves the valence edge, and this design may miss by another amount.", "quench_ps": 13.8, "partly_crystallised": false, "strongest_bragg_peak_of_the_cations": 0.222, "barriers_ev": {"electrons": 1.72, "holes": 1.491}, "r2scan_gap_at_one_k_point_ev": 1.807, "largest_force_left_ev_angstrom": 0.119, "structure_from_learned_potential": {"lattice_angstrom": [[9.228, 5.328, 0.0], [-9.228, 5.328, 0.0], [0.0, 0.0, 45.21]], "sites_fractional": [["Si", 0.002, 0.508, 0.6077], ["Si", 0.1678, 0.8387, 0.6067], ["Si", 0.0017, 0.0036, 0.6058], ["Si", 0.1712, 0.3374, 0.6056], ["Si", 0.3289, 0.6665, 0.6074], ["Si", 0.3322, 0.1688, 0.6061], ["Si", 0.4995, 0.5093, 0.6075], ["Si", 0.67, 0.8392, 0.6042], ["Si", 0.5004, 0.0027, 0.606], ["Si", 0.6673, 0.331, 0.6077], ["Si", 0.829, 0.6673, 0.6061], ["Si", 0.8328, 0.1689, 0.6071], ["C", 0.1663, 0.671, 0.5927], ["C", 0.3351, 0.0037, 0.592], ["C", 0.1674, 0.169, 0.5915], ["C", 0.335, 0.5052, 0.5918], ["C", 0.4977, 0.8343, 0.5931], ["C", 0.5022, 0.3386, 0.5953], ["C", 0.6657, 0.669, 0.5915], ["C", 0.8374, 0.0069, 0.5921], ["C", 0.6673, 0.1685, 0.5921], ["C", 0.8314, 0.4996, 0.5935], ["C", 0.9979, 0.8339, 0.5926], ["C", 0.0004, 0.3377, 0.5943], ["Si", 0.1666, 0.6673, 0.5508], ["Si", 0.3335, 0.0004, 0.5505], ["Si", 0.1667, 0.1668, 0.5502], ["Si", 0.3341, 0.5014, 0.5505], ["Si", 0.4988, 0.833, 0.5508], ["Si", 0.5006, 0.3345, 0.5514], ["Si", 0.6662, 0.6666, 0.5502], ["Si", 0.8346, 0.0018, 0.5503], ["Si", 0.6668, 0.1673, 0.5504], ["Si", 0.8329, 0.4995, 0.551], ["Si", 0.9995, 0.8332, 0.5507], ["Si", 0.9998, 0.3342, 0.5513], ["C", 0.1667, 0.5, 0.5367], ["C", 0.3333, 0.8333, 0.5367], ["C", 0.1667, 1.0, 0.5367], ["C", 0.3333, 0.3333, 0.5367], ["C", 0.5, 0.6667, 0.5367], ["C", 0.5, 0.1667, 0.5367], ["C", 0.6667, 0.5, 0.5367], ["C", 0.8333, 0.8333, 0.5367], ["C", 0.6667, 1.0, 0.5367], ["C", 0.8333, 0.3333, 0.5367], ["C", 0.0, 0.6667, 0.5367], ["C", 0.0, 0.1667, 0.5367], ["Si", 0.1667, 0.5, 0.4948], ["Si", 0.3333, 0.8333, 0.4948], ["Si", 0.1667, 1.0, 0.4948], ["Si", 0.3333, 0.3333, 0.4948], ["Si", 0.5, 0.6667, 0.4948], ["Si", 0.5, 0.1667, 0.4948], ["Si", 0.6667, 0.5, 0.4948], ["Si", 0.8333, 0.8333, 0.4948], ["Si", 0.6667, 1.0, 0.4948], ["Si", 0.8333, 0.3333, 0.4948], ["Si", 0.0, 0.6667, 0.4948], ["Si", 0.0, 0.1667, 0.4948], ["C", 0.1667, 0.6667, 0.4808], ["C", 0.3333, 0.0, 0.4808], ["C", 0.1667, 0.1667, 0.4808], ["C", 0.3333, 0.5, 0.4808], ["C", 0.5, 0.8333, 0.4808], ["C", 0.5, 0.3333, 0.4808], ["C", 0.6667, 0.6667, 0.4808], ["C", 0.8333, 0.0, 0.4808], ["C", 0.6667, 0.1667, 0.4808], ["C", 0.8333, 0.5, 0.4808], ["C", 0.0, 0.8333, 0.4808], ["C", 0.0, 0.3333, 0.4808], ["Si", 0.1667, 0.6667, 0.4391], ["Si", 0.3333, 0.0, 0.4391], ["Si", 0.1667, 0.1667, 0.4391], ["Si", 0.3333, 0.5, 0.4391], ["Si", 0.5, 0.8333, 0.4391], ["Si", 0.5, 0.3333, 0.4391], ["Si", 0.6667, 0.6667, 0.4391], ["Si", 0.8333, 0.0, 0.4391], ["Si", 0.6667, 0.1667, 0.4391], ["Si", 0.8333, 0.5, 0.4391], ["Si", 0.0, 0.8333, 0.4391], ["Si", 0.0, 0.3333, 0.4391], ["C", 1.0, 0.5, 0.4253], ["C", 0.1667, 0.8333, 0.4253], ["C", 0.0, 0.0, 0.4253], ["C", 0.1667, 0.3333, 0.4253], ["C", 0.3333, 0.6667, 0.4253], ["C", 0.3333, 0.1667, 0.4253], ["C", 0.5, 0.5, 0.4253], ["C", 0.6667, 0.8333, 0.4253], ["C", 0.5, 1.0, 0.4253], ["C", 0.6667, 0.3333, 0.4253], ["C", 0.8333, 0.6667, 0.4253], ["C", 0.8333, 0.1667, 0.4253], ["Si", 1.0, 0.5, 0.3834], ["Si", 0.1667, 0.8333, 0.3834], ["Si", 0.0, 0.0, 0.3834], ["Si", 0.1667, 0.3333, 0.3834], ["Si", 0.3333, 0.6667, 0.3834], ["Si", 0.3333, 0.1667, 0.3834], ["Si", 0.5, 0.5, 0.3834], ["Si", 0.6667, 0.8333, 0.3834], ["Si", 0.5, 1.0, 0.3834], ["Si", 0.6667, 0.3333, 0.3834], ["Si", 0.8333, 0.6667, 0.3834], ["Si", 0.8333, 0.1667, 0.3834], ["C", 0.1667, 0.6667, 0.3694], ["C", 0.3333, 0.0, 0.3694], ["C", 0.1667, 0.1667, 0.3694], ["C", 0.3333, 0.5, 0.3694], ["C", 0.5, 0.8333, 0.3694], ["C", 0.5, 0.3333, 0.3694], ["C", 0.6667, 0.6667, 0.3694], ["C", 0.8333, 0.0, 0.3694], ["C", 0.6667, 0.1667, 0.3694], ["C", 0.8333, 0.5, 0.3694], ["C", 0.0, 0.8333, 0.3694], ["C", 0.0, 0.3333, 0.3694], ["H", 0.1667, 0.6667, 0.3458], ["H", 0.3333, 0.0, 0.3458], ["H", 0.1667, 0.1667, 0.3458], ["H", 0.3333, 0.5, 0.3458], ["H", 0.5, 0.8333, 0.3458], ["H", 0.5, 0.3333, 0.3458], ["H", 0.6667, 0.6667, 0.3458], ["H", 0.8333, 0.0, 0.3458], ["H", 0.6667, 0.1667, 0.3458], ["H", 0.8333, 0.5, 0.3458], ["H", 0.0, 0.8333, 0.3458], ["H", 0.0, 0.3333, 0.3458], ["Si", 0.003, 0.5019, 0.9985], ["Si", 0.1615, 0.8325, 0.9982], ["Si", 0.0045, 0.0034, 0.9984], ["Si", 0.1685, 0.3373, 0.0013], ["Si", 0.3322, 0.6655, 0.0004], ["Si", 0.3418, 0.1743, 0.9984], ["Si", 0.5015, 0.504, 0.0014], ["Si", 0.6698, 0.8361, 0.9976], ["Si", 0.4995, 0.0023, 0.0072], ["Si", 0.6698, 0.3454, 0.0004], ["Si", 0.8361, 0.6753, 0.0011], ["Si", 0.8291, 0.1674, 0.9982], ["C", 0.168, 0.6699, 0.013], ["C", 0.3312, 0.001, 0.0125], ["C", 0.1716, 0.17, 0.0126], ["C", 0.3341, 0.5028, 0.0158], ["C", 0.5019, 0.8352, 0.0128], ["C", 0.502, 0.337, 0.0148], ["C", 0.668, 0.672, 0.0143], ["C", 0.8346, 0.0033, 0.012], ["C", 0.6661, 0.1718, 0.0133], ["C", 0.8388, 0.5067, 0.0138], ["C", 0.0026, 0.8384, 0.0146], ["C", 0.9971, 0.332, 0.0131], ["Si", 0.166, 0.6667, 0.0552], ["Si", 0.332, 0.0, 0.0559], ["Si", 0.1678, 0.1673, 0.0551], ["Si", 0.3332, 0.5001, 0.0564], ["Si", 0.5005, 0.8328, 0.0561], ["Si", 0.4999, 0.3341, 0.056], ["Si", 0.6673, 0.6681, 0.0557], ["Si", 0.8341, 0.0005, 0.0547], ["Si", 0.6673, 0.1682, 0.0562], ["Si", 0.8347, 0.5017, 0.0555], ["Si", 0.0002, 0.8339, 0.0557], ["Si", 0.9993, 0.3328, 0.0553], ["C", 0.1667, 0.5, 0.0695], ["C", 0.3333, 0.8333, 0.0695], ["C", 0.1667, 1.0, 0.0695], ["C", 0.3333, 0.3333, 0.0695], ["C", 0.5, 0.6667, 0.0695], ["C", 0.5, 0.1667, 0.0695], ["C", 0.6667, 0.5, 0.0695], ["C", 0.8333, 0.8333, 0.0695], ["C", 0.6667, 1.0, 0.0695], ["C", 0.8333, 0.3333, 0.0695], ["C", 0.0, 0.6667, 0.0695], ["C", 0.0, 0.1667, 0.0695], ["Si", 0.1667, 0.5, 0.1114], ["Si", 0.3333, 0.8333, 0.1114], ["Si", 0.1667, 1.0, 0.1114], ["Si", 0.3333, 0.3333, 0.1114], ["Si", 0.5, 0.6667, 0.1114], ["Si", 0.5, 0.1667, 0.1114], ["Si", 0.6667, 0.5, 0.1114], ["Si", 0.8333, 0.8333, 0.1114], ["Si", 0.6667, 1.0, 0.1114], ["Si", 0.8333, 0.3333, 0.1114], ["Si", 0.0, 0.6667, 0.1114], ["Si", 0.0, 0.1667, 0.1114], ["C", 0.1667, 0.6667, 0.1253], ["C", 0.3333, 0.0, 0.1253], ["C", 0.1667, 0.1667, 0.1253], ["C", 0.3333, 0.5, 0.1253], ["C", 0.5, 0.8333, 0.1253], ["C", 0.5, 0.3333, 0.1253], ["C", 0.6667, 0.6667, 0.1253], ["C", 0.8333, 0.0, 0.1253], ["C", 0.6667, 0.1667, 0.1253], ["C", 0.8333, 0.5, 0.1253], ["C", 0.0, 0.8333, 0.1253], ["C", 0.0, 0.3333, 0.1253], ["Si", 0.1667, 0.6667, 0.1671], ["Si", 0.3333, 0.0, 0.1671], ["Si", 0.1667, 0.1667, 0.1671], ["Si", 0.3333, 0.5, 0.1671], ["Si", 0.5, 0.8333, 0.1671], ["Si", 0.5, 0.3333, 0.1671], ["Si", 0.6667, 0.6667, 0.1671], ["Si", 0.8333, 0.0, 0.1671], ["Si", 0.6667, 0.1667, 0.1671], ["Si", 0.8333, 0.5, 0.1671], ["Si", 0.0, 0.8333, 0.1671], ["Si", 0.0, 0.3333, 0.1671], ["C", 1.0, 0.5, 0.1809], ["C", 0.1667, 0.8333, 0.1809], ["C", 0.0, 0.0, 0.1809], ["C", 0.1667, 0.3333, 0.1809], ["C", 0.3333, 0.6667, 0.1809], ["C", 0.3333, 0.1667, 0.1809], ["C", 0.5, 0.5, 0.1809], ["C", 0.6667, 0.8333, 0.1809], ["C", 0.5, 1.0, 0.1809], ["C", 0.6667, 0.3333, 0.1809], ["C", 0.8333, 0.6667, 0.1809], ["C", 0.8333, 0.1667, 0.1809], ["Si", 1.0, 0.5, 0.2228], ["Si", 0.1667, 0.8333, 0.2228], ["Si", 0.0, 0.0, 0.2228], ["Si", 0.1667, 0.3333, 0.2228], ["Si", 0.3333, 0.6667, 0.2228], ["Si", 0.3333, 0.1667, 0.2228], ["Si", 0.5, 0.5, 0.2228], ["Si", 0.6667, 0.8333, 0.2228], ["Si", 0.5, 1.0, 0.2228], ["Si", 0.6667, 0.3333, 0.2228], ["Si", 0.8333, 0.6667, 0.2228], ["Si", 0.8333, 0.1667, 0.2228], ["C", 0.1667, 0.6667, 0.2367], ["C", 0.3333, 0.0, 0.2367], ["C", 0.1667, 0.1667, 0.2367], ["C", 0.3333, 0.5, 0.2367], ["C", 0.5, 0.8333, 0.2367], ["C", 0.5, 0.3333, 0.2367], ["C", 0.6667, 0.6667, 0.2367], ["C", 0.8333, 0.0, 0.2367], ["C", 0.6667, 0.1667, 0.2367], ["C", 0.8333, 0.5, 0.2367], ["C", 0.0, 0.8333, 0.2367], ["C", 0.0, 0.3333, 0.2367], ["H", 0.1667, 0.6667, 0.2604], ["H", 0.3333, 0.0, 0.2604], ["H", 0.1667, 0.1667, 0.2604], ["H", 0.3333, 0.5, 0.2604], ["H", 0.5, 0.8333, 0.2604], ["H", 0.5, 0.3333, 0.2604], ["H", 0.6667, 0.6667, 0.2604], ["H", 0.8333, 0.0, 0.2604], ["H", 0.6667, 0.1667, 0.2604], ["H", 0.8333, 0.5, 0.2604], ["H", 0.0, 0.8333, 0.2604], ["H", 0.0, 0.3333, 0.2604], ["O", 0.8678, 0.6264, 0.9157], ["O", 0.7475, 0.0663, 0.9079], ["O", 0.8094, 0.1615, 0.644], ["Si", 0.4381, 0.1861, 0.93], ["O", 0.1911, 0.5474, 0.6964], ["O", 0.967, 0.6576, 0.8042], ["O", 0.6761, 0.37, 0.9652], ["Hf", 0.1932, 0.7213, 0.6747], ["N", 0.4485, 0.4975, 0.7803], ["O", 0.4324, 0.4613, 0.7061], ["O", 0.0307, 0.2374, 0.9101], ["O", 0.3297, 0.8599, 0.7053], ["Si", 0.9841, 0.6509, 0.8887], ["O", 0.8345, 0.3363, 0.9176], ["O", 0.1453, 0.8319, 0.9625], ["O", 0.6899, 0.8502, 0.6393], ["O", 0.0007, 0.5328, 0.6441], ["N", 0.1761, 0.8606, 0.6443], ["O", 0.4988, 0.5344, 0.6442], ["Si", 0.2946, 0.8715, 0.7405], ["O", 0.0119, 0.9971, 0.963], ["Si", 0.9117, 0.0931, 0.8944], ["Hf", 0.05, 0.4243, 0.9246], ["O", 0.5197, 0.0215, 0.6425], ["O", 0.3439, 0.5863, 0.8632], ["Si", 0.8299, 0.5999, 0.8273], ["Hf", 0.4766, 0.382, 0.818], ["O", 0.9276, 0.1106, 0.859], ["O", 0.8798, 0.9652, 0.7849], ["Hf", 0.4224, 0.4749, 0.8833], ["Hf", 0.7235, 0.2573, 0.7334], ["O", 0.5923, 0.7356, 0.7447], ["Si", 0.2684, 0.3717, 0.773], ["O", 0.6006, 0.6266, 0.9093], ["Hf", 0.8434, 0.52, 0.6728], ["O", 0.421, 0.8354, 0.7527], ["Si", 0.1722, 0.0112, 0.6563], ["O", 0.6911, 0.4566, 0.8156], ["Hf", 0.6546, 0.8343, 0.9174], ["O", 0.2754, 0.2483, 0.7524], ["O", 0.1546, 0.0279, 0.6907], ["O", 0.0737, 0.5679, 0.895], ["Hf", 0.9878, 0.0571, 0.7031], ["O", 0.5573, 0.1293, 0.9324], ["Si", 0.8967, 0.7086, 0.7193], ["O", 0.911, 0.2021, 0.7973], ["Hf", 0.0448, 0.3719, 0.7207], ["O", 0.8858, 0.9373, 0.9086], ["O", 0.6369, 0.1044, 0.695], ["Si", 0.3039, 0.1276, 0.7694], ["O", 0.207, 0.2999, 0.8057], ["O", 0.0151, 0.4967, 0.9631], ["O", 0.1885, 0.4516, 0.7567], ["Hf", 0.0763, 0.5824, 0.7784], ["O", 0.3059, 0.6526, 0.6437], ["O", 0.3061, 0.0908, 0.9086], ["O", 0.1879, 0.3636, 0.9653], ["Si", 0.6629, 0.1475, 0.6594], ["Hf", 0.5759, 0.8797, 0.7168], ["Hf", 0.9718, 0.8288, 0.7755], ["O", 0.4912, 0.7208, 0.688], ["O", 0.7679, 0.9139, 0.6962], ["Hf", 0.6719, 0.5173, 0.9378], ["O", 0.5711, 0.7855, 0.8164], ["O", 0.9614, 0.8799, 0.7306], ["O", 0.3775, 0.3065, 0.8571], ["O", 0.2958, 0.4801, 0.918], ["Hf", 0.4396, 0.7957, 0.8639], ["N", 0.4947, 0.5055, 0.964], ["Si", 0.3433, 0.5021, 0.9523], ["O", 0.3148, 0.1539, 0.6422], ["Hf", 0.5812, 0.5207, 0.7361], ["O", 0.6945, 0.0657, 0.7553], ["O", 0.6594, 0.8353, 0.8669], ["O", 0.8045, 0.6502, 0.6424], ["O", 0.8093, 0.748, 0.8248], ["O", 0.8229, 0.6407, 0.7526], ["Hf", 0.6589, 0.7112, 0.6702], ["O", 0.12, 0.2777, 0.6929], ["O", 0.5728, 0.5709, 0.8481], ["O", 0.2611, 0.6453, 0.7989], ["Hf", 0.0239, 0.1189, 0.8204], ["O", 0.3666, 0.1755, 0.9628], ["Hf", 0.4511, 0.6979, 0.7806], ["O", 0.0229, 0.0076, 0.6424], ["O", 0.9153, 0.4068, 0.7538], ["O", 0.5133, 0.3483, 0.9149], ["O", 0.1473, 0.0159, 0.7835], ["O", 0.1929, 0.3469, 0.6406], ["Si", 0.6627, 0.7409, 0.8391], ["O", 0.6626, 0.8395, 0.9616], ["O", 0.6775, 0.3094, 0.6464], ["N", 0.1318, 0.7642, 0.7563], ["Si", 0.8551, 0.0967, 0.7688], ["O", 0.4207, 0.2039, 0.7955], ["N", 0.9534, 0.1594, 0.7374], ["Si", 0.7291, 0.1803, 0.9309], ["O", 0.3542, 0.0428, 0.747], ["O", 0.799, 0.1641, 0.9624], ["Hf", 0.3064, 0.4738, 0.6741], ["O", 0.4718, 0.8222, 0.9058], ["O", 0.1147, 0.0218, 0.8412], ["Hf", 0.0045, 0.8455, 0.9343], ["O", 0.8853, 0.5851, 0.8591], ["N", 0.0061, 0.6753, 0.6975], ["O", 0.3576, 0.9181, 0.8532], ["N", 0.7363, 0.6131, 0.6998], ["O", 0.6066, 0.3452, 0.7387], ["N", 0.0879, 0.8302, 0.8928], ["Hf", 0.2385, 0.9958, 0.8693], ["O", 0.8326, 0.6907, 0.965], ["O", 0.8567, 0.3625, 0.6985], ["O", 0.3381, 0.6463, 0.9646]]}, "structure_after_r2scan": {"lattice_angstrom": [[9.228, 5.328, 0.0], [-9.228, 5.328, 0.0], [0.0, 0.0, 45.21]], "sites_fractional": [["Si", 0.0021, 0.5037, 0.6073], ["Si", 0.1682, 0.8339, 0.6065], ["Si", 0.0019, 0.9991, 0.6061], ["Si", 0.1707, 0.3336, 0.6057], ["Si", 0.3297, 0.6627, 0.607], ["Si", 0.331, 0.1641, 0.6062], ["Si", 0.4991, 0.5039, 0.6072], ["Si", 0.6696, 0.8351, 0.6046], ["Si", 0.4997, 0.9987, 0.6053], ["Si", 0.6665, 0.3264, 0.6073], ["Si", 0.8292, 0.6628, 0.6061], ["Si", 0.8323, 0.1646, 0.6066], ["C", 0.1666, 0.667, 0.5924], ["C", 0.3346, 0.0003, 0.5918], ["C", 0.1667, 0.1655, 0.5916], ["C", 0.3347, 0.501, 0.5917], ["C", 0.4983, 0.8311, 0.5929], ["C", 0.5012, 0.3338, 0.5951], ["C", 0.6658, 0.6655, 0.5917], ["C", 0.8372, 0.0026, 0.5923], ["C", 0.6669, 0.165, 0.5917], ["C", 0.8313, 0.4958, 0.5934], ["C", 0.9979, 0.8301, 0.5927], ["C", 0.0002, 0.334, 0.5941], ["Si", 0.1667, 0.6668, 0.5507], ["Si", 0.3334, 0.9998, 0.5504], ["Si", 0.1665, 0.1661, 0.5504], ["Si", 0.334, 0.5007, 0.5505], ["Si", 0.4989, 0.8323, 0.5508], ["Si", 0.5003, 0.3335, 0.5514], ["Si", 0.6661, 0.6661, 0.5504], ["Si", 0.8348, 0.001, 0.5505], ["Si", 0.6668, 0.1667, 0.5503], ["Si", 0.8327, 0.4988, 0.5509], ["Si", 0.9994, 0.8325, 0.5508], ["Si", 0.9999, 0.3335, 0.5512], ["C", 0.1667, 0.5, 0.5367], ["C", 0.3333, 0.8333, 0.5367], ["C", 0.1667, 1.0, 0.5367], ["C", 0.3333, 0.3333, 0.5367], ["C", 0.5, 0.6667, 0.5367], ["C", 0.5, 0.1667, 0.5367], ["C", 0.6667, 0.5, 0.5367], ["C", 0.8333, 0.8333, 0.5367], ["C", 0.6667, 1.0, 0.5367], ["C", 0.8333, 0.3333, 0.5367], ["C", 0.0, 0.6667, 0.5367], ["C", 0.0, 0.1667, 0.5367], ["Si", 0.1667, 0.5, 0.4948], ["Si", 0.3333, 0.8333, 0.4948], ["Si", 0.1667, 1.0, 0.4948], ["Si", 0.3333, 0.3333, 0.4948], ["Si", 0.5, 0.6667, 0.4948], ["Si", 0.5, 0.1667, 0.4948], ["Si", 0.6667, 0.5, 0.4948], ["Si", 0.8333, 0.8333, 0.4948], ["Si", 0.6667, 1.0, 0.4948], ["Si", 0.8333, 0.3333, 0.4948], ["Si", 0.0, 0.6667, 0.4948], ["Si", 0.0, 0.1667, 0.4948], ["C", 0.1667, 0.6667, 0.4808], ["C", 0.3333, 0.0, 0.4808], ["C", 0.1667, 0.1667, 0.4808], ["C", 0.3333, 0.5, 0.4808], ["C", 0.5, 0.8333, 0.4808], ["C", 0.5, 0.3333, 0.4808], ["C", 0.6667, 0.6667, 0.4808], ["C", 0.8333, 0.0, 0.4808], ["C", 0.6667, 0.1667, 0.4808], ["C", 0.8333, 0.5, 0.4808], ["C", 0.0, 0.8333, 0.4808], ["C", 0.0, 0.3333, 0.4808], ["Si", 0.1667, 0.6667, 0.4391], ["Si", 0.3333, 0.0, 0.4391], ["Si", 0.1667, 0.1667, 0.4391], ["Si", 0.3333, 0.5, 0.4391], ["Si", 0.5, 0.8333, 0.4391], ["Si", 0.5, 0.3333, 0.4391], ["Si", 0.6667, 0.6667, 0.4391], ["Si", 0.8333, 0.0, 0.4391], ["Si", 0.6667, 0.1667, 0.4391], ["Si", 0.8333, 0.5, 0.4391], ["Si", 0.0, 0.8333, 0.4391], ["Si", 0.0, 0.3333, 0.4391], ["C", 1.0, 0.5, 0.4253], ["C", 0.1667, 0.8333, 0.4253], ["C", 0.0, 0.0, 0.4253], ["C", 0.1667, 0.3333, 0.4253], ["C", 0.3333, 0.6667, 0.4253], ["C", 0.3333, 0.1667, 0.4253], ["C", 0.5, 0.5, 0.4253], ["C", 0.6667, 0.8333, 0.4253], ["C", 0.5, 1.0, 0.4253], ["C", 0.6667, 0.3333, 0.4253], ["C", 0.8333, 0.6667, 0.4253], ["C", 0.8333, 0.1667, 0.4253], ["Si", 1.0, 0.5, 0.3834], ["Si", 0.1667, 0.8333, 0.3834], ["Si", 0.0, 0.0, 0.3834], ["Si", 0.1667, 0.3333, 0.3834], ["Si", 0.3333, 0.6667, 0.3834], ["Si", 0.3333, 0.1667, 0.3834], ["Si", 0.5, 0.5, 0.3834], ["Si", 0.6667, 0.8333, 0.3834], ["Si", 0.5, 1.0, 0.3834], ["Si", 0.6667, 0.3333, 0.3834], ["Si", 0.8333, 0.6667, 0.3834], ["Si", 0.8333, 0.1667, 0.3834], ["C", 0.1667, 0.6667, 0.3694], ["C", 0.3333, 0.0, 0.3694], ["C", 0.1667, 0.1667, 0.3694], ["C", 0.3333, 0.5, 0.3694], ["C", 0.5, 0.8333, 0.3694], ["C", 0.5, 0.3333, 0.3694], ["C", 0.6667, 0.6667, 0.3694], ["C", 0.8333, 0.0, 0.3694], ["C", 0.6667, 0.1667, 0.3694], ["C", 0.8333, 0.5, 0.3694], ["C", 0.0, 0.8333, 0.3694], ["C", 0.0, 0.3333, 0.3694], ["H", 0.1667, 0.6667, 0.3458], ["H", 0.3333, 0.0, 0.3458], ["H", 0.1667, 0.1667, 0.3458], ["H", 0.3333, 0.5, 0.3458], ["H", 0.5, 0.8333, 0.3458], ["H", 0.5, 0.3333, 0.3458], ["H", 0.6667, 0.6667, 0.3458], ["H", 0.8333, 0.0, 0.3458], ["H", 0.6667, 0.1667, 0.3458], ["H", 0.8333, 0.5, 0.3458], ["H", 0.0, 0.8333, 0.3458], ["H", 0.0, 0.3333, 0.3458], ["Si", 0.0004, 0.4982, 0.9986], ["Si", 0.1596, 0.8287, 0.9983], ["Si", 0.0022, 0.9995, 0.9981], ["Si", 0.1659, 0.3338, 0.0013], ["Si", 0.3302, 0.6621, 0.0], ["Si", 0.3392, 0.1698, 0.9983], ["Si", 0.499, 0.4998, 0.0011], ["Si", 0.667, 0.8327, 0.9969], ["Si", 0.4979, 0.9998, 0.0066], ["Si", 0.6677, 0.341, 0.0006], ["Si", 0.833, 0.6712, 0.0009], ["Si", 0.8275, 0.1637, 0.9986], ["C", 0.1663, 0.6664, 0.013], ["C", 0.3296, 0.9979, 0.0127], ["C", 0.1696, 0.1669, 0.0124], ["C", 0.332, 0.4997, 0.0156], ["C", 0.4997, 0.8325, 0.0124], ["C", 0.4998, 0.3333, 0.0147], ["C", 0.6653, 0.6686, 0.014], ["C", 0.8327, 0.9997, 0.0119], ["C", 0.6648, 0.1688, 0.0136], ["C", 0.8368, 0.5037, 0.0138], ["C", 0.0, 0.8347, 0.0144], ["C", 0.9953, 0.3291, 0.0133], ["Si", 0.1658, 0.6661, 0.055], ["Si", 0.3318, 0.9994, 0.0559], ["Si", 0.1675, 0.1668, 0.0549], ["Si", 0.3329, 0.4996, 0.0562], ["Si", 0.5001, 0.8324, 0.0559], ["Si", 0.4995, 0.3335, 0.0558], ["Si", 0.6668, 0.6676, 0.0555], ["Si", 0.8337, 0.9995, 0.0545], ["Si", 0.6668, 0.1676, 0.0562], ["Si", 0.8344, 0.5013, 0.0554], ["Si", 0.9997, 0.8332, 0.0555], ["Si", 0.9989, 0.3321, 0.0552], ["C", 0.1667, 0.5, 0.0695], ["C", 0.3333, 0.8333, 0.0695], ["C", 0.1667, 1.0, 0.0695], ["C", 0.3333, 0.3333, 0.0695], ["C", 0.5, 0.6667, 0.0695], ["C", 0.5, 0.1667, 0.0695], ["C", 0.6667, 0.5, 0.0695], ["C", 0.8333, 0.8333, 0.0695], ["C", 0.6667, 1.0, 0.0695], ["C", 0.8333, 0.3333, 0.0695], ["C", 0.0, 0.6667, 0.0695], ["C", 0.0, 0.1667, 0.0695], ["Si", 0.1667, 0.5, 0.1114], ["Si", 0.3333, 0.8333, 0.1114], ["Si", 0.1667, 1.0, 0.1114], ["Si", 0.3333, 0.3333, 0.1114], ["Si", 0.5, 0.6667, 0.1114], ["Si", 0.5, 0.1667, 0.1114], ["Si", 0.6667, 0.5, 0.1114], ["Si", 0.8333, 0.8333, 0.1114], ["Si", 0.6667, 1.0, 0.1114], ["Si", 0.8333, 0.3333, 0.1114], ["Si", 0.0, 0.6667, 0.1114], ["Si", 0.0, 0.1667, 0.1114], ["C", 0.1667, 0.6667, 0.1253], ["C", 0.3333, 0.0, 0.1253], ["C", 0.1667, 0.1667, 0.1253], ["C", 0.3333, 0.5, 0.1253], ["C", 0.5, 0.8333, 0.1253], ["C", 0.5, 0.3333, 0.1253], ["C", 0.6667, 0.6667, 0.1253], ["C", 0.8333, 0.0, 0.1253], ["C", 0.6667, 0.1667, 0.1253], ["C", 0.8333, 0.5, 0.1253], ["C", 0.0, 0.8333, 0.1253], ["C", 0.0, 0.3333, 0.1253], ["Si", 0.1667, 0.6667, 0.1671], ["Si", 0.3333, 0.0, 0.1671], ["Si", 0.1667, 0.1667, 0.1671], ["Si", 0.3333, 0.5, 0.1671], ["Si", 0.5, 0.8333, 0.1671], ["Si", 0.5, 0.3333, 0.1671], ["Si", 0.6667, 0.6667, 0.1671], ["Si", 0.8333, 0.0, 0.1671], ["Si", 0.6667, 0.1667, 0.1671], ["Si", 0.8333, 0.5, 0.1671], ["Si", 0.0, 0.8333, 0.1671], ["Si", 0.0, 0.3333, 0.1671], ["C", 1.0, 0.5, 0.1809], ["C", 0.1667, 0.8333, 0.1809], ["C", 0.0, 0.0, 0.1809], ["C", 0.1667, 0.3333, 0.1809], ["C", 0.3333, 0.6667, 0.1809], ["C", 0.3333, 0.1667, 0.1809], ["C", 0.5, 0.5, 0.1809], ["C", 0.6667, 0.8333, 0.1809], ["C", 0.5, 1.0, 0.1809], ["C", 0.6667, 0.3333, 0.1809], ["C", 0.8333, 0.6667, 0.1809], ["C", 0.8333, 0.1667, 0.1809], ["Si", 1.0, 0.5, 0.2228], ["Si", 0.1667, 0.8333, 0.2228], ["Si", 0.0, 0.0, 0.2228], ["Si", 0.1667, 0.3333, 0.2228], ["Si", 0.3333, 0.6667, 0.2228], ["Si", 0.3333, 0.1667, 0.2228], ["Si", 0.5, 0.5, 0.2228], ["Si", 0.6667, 0.8333, 0.2228], ["Si", 0.5, 1.0, 0.2228], ["Si", 0.6667, 0.3333, 0.2228], ["Si", 0.8333, 0.6667, 0.2228], ["Si", 0.8333, 0.1667, 0.2228], ["C", 0.1667, 0.6667, 0.2367], ["C", 0.3333, 0.0, 0.2367], ["C", 0.1667, 0.1667, 0.2367], ["C", 0.3333, 0.5, 0.2367], ["C", 0.5, 0.8333, 0.2367], ["C", 0.5, 0.3333, 0.2367], ["C", 0.6667, 0.6667, 0.2367], ["C", 0.8333, 0.0, 0.2367], ["C", 0.6667, 0.1667, 0.2367], ["C", 0.8333, 0.5, 0.2367], ["C", 0.0, 0.8333, 0.2367], ["C", 0.0, 0.3333, 0.2367], ["H", 0.1667, 0.6667, 0.2604], ["H", 0.3333, 0.0, 0.2604], ["H", 0.1667, 0.1667, 0.2604], ["H", 0.3333, 0.5, 0.2604], ["H", 0.5, 0.8333, 0.2604], ["H", 0.5, 0.3333, 0.2604], ["H", 0.6667, 0.6667, 0.2604], ["H", 0.8333, 0.0, 0.2604], ["H", 0.6667, 0.1667, 0.2604], ["H", 0.8333, 0.5, 0.2604], ["H", 0.0, 0.8333, 0.2604], ["H", 0.0, 0.3333, 0.2604], ["O", 0.8645, 0.6111, 0.9166], ["O", 0.74, 0.0518, 0.9087], ["O", 0.8072, 0.1537, 0.6432], ["Si", 0.4315, 0.1699, 0.9301], ["O", 0.1909, 0.5287, 0.6955], ["O", 0.9607, 0.6322, 0.8051], ["O", 0.6728, 0.3615, 0.9653], ["Hf", 0.1931, 0.7063, 0.6738], ["N", 0.4433, 0.4582, 0.7814], ["O", 0.4276, 0.4284, 0.706], ["O", 0.0247, 0.2222, 0.9124], ["O", 0.3324, 0.834, 0.7057], ["Si", 0.979, 0.6357, 0.8895], ["O", 0.8291, 0.3224, 0.9176], ["O", 0.1433, 0.8249, 0.9626], ["O", 0.6876, 0.842, 0.6397], ["O", 0.0019, 0.5256, 0.6437], ["N", 0.1774, 0.8506, 0.6442], ["O", 0.4998, 0.5238, 0.6439], ["Si", 0.2917, 0.8397, 0.7409], ["O", 0.0094, 0.9904, 0.9627], ["Si", 0.905, 0.08, 0.8962], ["Hf", 0.0441, 0.4113, 0.9256], ["O", 0.5173, 0.0148, 0.6417], ["O", 0.3373, 0.5618, 0.8626], ["Si", 0.8235, 0.5746, 0.8279], ["Hf", 0.475, 0.3506, 0.8186], ["O", 0.921, 0.1019, 0.8609], ["O", 0.878, 0.9435, 0.7851], ["Hf", 0.4154, 0.4518, 0.8833], ["Hf", 0.724, 0.2329, 0.7321], ["O", 0.5814, 0.6988, 0.745], ["Si", 0.264, 0.3349, 0.7727], ["O", 0.5951, 0.6101, 0.9086], ["Hf", 0.8431, 0.5037, 0.6727], ["O", 0.4146, 0.8002, 0.7535], ["Si", 0.1729, 0.0, 0.6565], ["O", 0.6884, 0.4255, 0.8171], ["Hf", 0.6446, 0.8166, 0.9163], ["O", 0.2686, 0.2083, 0.753], ["O", 0.1553, 0.0096, 0.6911], ["O", 0.0698, 0.5532, 0.8954], ["Hf", 0.9888, 0.0375, 0.7042], ["O", 0.5524, 0.1156, 0.9338], ["Si", 0.8963, 0.6868, 0.7198], ["O", 0.8887, 0.1695, 0.798], ["Hf", 0.0494, 0.355, 0.7206], ["O", 0.8774, 0.9221, 0.9089], ["O", 0.6364, 0.0942, 0.6938], ["Si", 0.3017, 0.0916, 0.7702], ["O", 0.1898, 0.2651, 0.8047], ["O", 0.0095, 0.4901, 0.9631], ["O", 0.2023, 0.4305, 0.7557], ["Hf", 0.0653, 0.5543, 0.7795], ["O", 0.309, 0.6476, 0.6432], ["O", 0.3041, 0.0719, 0.908], ["O", 0.1828, 0.3588, 0.9652], ["Si", 0.6607, 0.1378, 0.6587], ["Hf", 0.5704, 0.8474, 0.7181], ["Hf", 0.9622, 0.8036, 0.7768], ["O", 0.4906, 0.6919, 0.6882], ["O", 0.7664, 0.8938, 0.6972], ["Hf", 0.6666, 0.505, 0.9376], ["O", 0.5531, 0.7482, 0.8159], ["O", 0.9592, 0.8572, 0.7316], ["O", 0.366, 0.2791, 0.8574], ["O", 0.2924, 0.468, 0.9178], ["Hf", 0.4288, 0.7702, 0.8609], ["N", 0.4904, 0.4977, 0.9636], ["Si", 0.3396, 0.4951, 0.952], ["O", 0.3125, 0.1452, 0.6423], ["Hf", 0.5788, 0.4927, 0.7352], ["O", 0.6906, 0.0336, 0.7529], ["O", 0.6541, 0.8131, 0.8654], ["O", 0.8052, 0.6411, 0.6424], ["O", 0.7959, 0.7173, 0.8231], ["O", 0.823, 0.6152, 0.7529], ["Hf", 0.6662, 0.6999, 0.6693], ["O", 0.1176, 0.2551, 0.6931], ["O", 0.566, 0.5431, 0.8484], ["O", 0.248, 0.6095, 0.8001], ["Hf", 0.0079, 0.0986, 0.8221], ["O", 0.3611, 0.1659, 0.9626], ["Hf", 0.4305, 0.6518, 0.7802], ["O", 0.0235, 0.9978, 0.6427], ["O", 0.9164, 0.3791, 0.7537], ["O", 0.5081, 0.3326, 0.9151], ["O", 0.1481, 0.9733, 0.7838], ["O", 0.1919, 0.3411, 0.6407], ["Si", 0.6517, 0.7122, 0.8384], ["O", 0.6561, 0.8319, 0.9609], ["O", 0.676, 0.3014, 0.646], ["N", 0.1268, 0.7284, 0.7555], ["Si", 0.8498, 0.072, 0.7684], ["O", 0.4151, 0.1709, 0.7969], ["N", 0.9577, 0.142, 0.7385], ["Si", 0.7241, 0.1676, 0.9315], ["O", 0.3573, 0.0119, 0.7477], ["O", 0.7979, 0.1575, 0.9628], ["Hf", 0.3113, 0.459, 0.6743], ["O", 0.4659, 0.8054, 0.9029], ["O", 0.0939, 0.9914, 0.8409], ["Hf", 0.9989, 0.8335, 0.9349], ["O", 0.8774, 0.5674, 0.8603], ["N", 0.0064, 0.6594, 0.6969], ["O", 0.3353, 0.8857, 0.8524], ["N", 0.7359, 0.5951, 0.6999], ["O", 0.6075, 0.3195, 0.7382], ["N", 0.0795, 0.8154, 0.8933], ["Hf", 0.2284, 0.9763, 0.8686], ["O", 0.826, 0.6825, 0.9647], ["O", 0.8608, 0.3478, 0.6982], ["O", 0.3349, 0.6399, 0.9641]]}, "definitions": "The barrier for holes is the channel's valence edge less the insulator's, and that for electrons is the insulator's conduction edge less the channel's. By our own rule, the glass's valence edge passes over one filled level for every 20 anions, which in oxides usually puts it 0.2 to 0.7 eV under the highest, and with nitrogen can put it further. Its conduction edge passes over up to as many empty levels that are spread over fewer than ten atoms.", "run_times": ["r²SCAN and HSE06 on the channel's crystal (8 atoms): 8 s on 16 vCPUs (Intel Xeon).", "melt, quench and vibrations of the glass with PET-MAD, 6 runs (102 atoms): 2,027 to 3,447 s each on 4 vCPUs (AMD EPYC).", "r²SCAN relaxation of the glass in the DFT code, 6 runs (102 atoms): 190 to 937 s each on 16 vCPUs (AMD EPYC, Intel Xeon).", "levels of the glass in the DFT code, once with HSE06 and twice with dielectric-dependent PBE0, 6 runs (102 atoms): 334 to 642 s each on 16 vCPUs (AMD EPYC).", "melt and quench of the insulator on the channel with PET-MAD, 10 runs (281 atoms): 1,062 to 3,410 s each on 16 vCPUs (AMD EPYC, Intel Xeon).", "r²SCAN relaxation of the stack in the DFT code, 10 runs (377 atoms): 217 to 727 s each on 16 vCPUs (AMD EPYC, Intel Xeon)."]}